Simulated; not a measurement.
{"formula": "Li3N", "space_group": "P6/mmm", "property": "relaxed structure and ground state", "method": {"name": "AM05", "program": "VASP 6.6.1", "in_general": "The crystal is relaxed with density functional theory in VASP, a plane-wave PAW code, using AM05, a GGA functional, with spin. DFT starts from a learned potential's guess (PET-MAD or PET-OMat) where that lies near the starting structure, and from the starting structure too where the guess goes far. A few collinear magnetic orders are tried wherever a moment survives, and the relaxation keeps the starting symmetry unless such an order lowers it. All this is at 0 K, for perfectly ordered crystals, without zero-point energy, spin–orbit coupling, a Hubbard U or long-range dispersion forces. VASP gives the energies, forces and stresses, and our own optimiser moves the atoms and the cell, with the stress corrected for the finite cutoff.", "caveats": ["H₂ and N₂ may have been run in smaller boxes in this functional, which moves their energies by about 4 and 3 meV per atom."]}, "values": {"volume_Å3_per_atom": 10.95, "density_g_per_cm3": 1.32, "formation_energy_eV_per_atom": -0.327, "band_gap_eV": 1.07, "least_direct_gap_eV": 1.28, "magnetic_order": "none"}, "structure": {"cell": {"a": 3.621, "c": 3.858}, "sites": [["Li", "1a", 0, 0, 0], ["Li", "2d", "1/3", "2/3", 0.5], ["N", "1b", 0, 0, 0.5]], "relaxed_in": "AM05", "starting_structure": "a measured one from the Crystallography Open Database", "before_relaxation": {"space_group": "P6/mmm", "cell": {"a": 3.677, "c": 3.88}, "sites": [["Li", "1a", 0, 0, 0], ["Li", "2d", "1/3", "2/3", 0.5], ["N", "1b", 0, 0, 0.5]]}}, "measured": ["Measured at an unlisted temperature: a = 3.677 Å and c = 3.880 Å (Cabana et al., Inorganic Chemistry, 2004; COD 4311893). The relaxed volume is 3.6% smaller."], "notes_on_the_results": {"notes": ["Relaxed Li₃N: space group P6/mmm, 4 atoms in the primitive cell, 10.95 Å³ per atom, 1.32 g/cm³", "Neighbours: Li1 has 2 N at 1.93 Å (180° apart). Li2 has 3 Li at 2.09 Å and 3 N at 2.09 Å. N has 8 Li (2 at 1.93 and 6 at 2.09 Å) [NLi₈ hexagonal bipyramid].", "Formation energy: −0.327 eV per atom, from bcc Li (space group Im-3m) and N₂ molecules.", "Magnetism: no moments survive from a start with parallel spins.", "Band gap (AM05): 1.07 eV, indirect, from A to Γ. The least direct gap is 1.28 eV, at Γ."]}, "run_times": {"this_calculation": ["VASP, AM05 single point, 2 runs (4 atoms): 10 s (5×5×5 k-mesh, spin-polarised, light settings) and 10 s (8×8×8 k-mesh) on 16 vCPUs.", "The learned potential PET-OMat, finite-difference Hessian to precondition DFT's relaxation (4 atoms): 6 s on 4 vCPUs (AMD EPYC).", "VASP, AM05 relaxation (4 atoms, 5×5×5 k-mesh, 3 steps): 17 s on 16 vCPUs (AMD EPYC).", "VASP, AM05 single point with band energies (4 atoms, 294 k-points, bands at 140 k-points): 15 s on 16 vCPUs (AMD EPYC).", "Together these used 14 vCPU-minutes."]}}